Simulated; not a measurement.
{"formula": "HoAl3(BO3)4", "space_group": "R32", "property": "Seebeck coefficient against doping and temperature", "of": {"carriers": "electrons"}, "method": {"name": "Boltzmann equation at a constant relaxation time, on HSE06's bands without spin–orbit coupling, as our own script fitted them to its levels and r²SCAN's", "program": "Our DFT code and BoltzTraP2 26.3.1", "known_error": "In our only tests with gaps over 1 eV in r²SCAN, on three oxides and TiCoSb, whose gaps reach 2.2 eV, it fell short of all 14 measured coefficients, typically by a third. Those tests were with spin–orbit coupling."}, "notes": ["BoltzTraP2 interpolated the bands from 91 k-points that symmetry leaves distinct, and misses further points near the edges by about 1 meV.", "Each mass is that of one parabolic band with as many electrons and the same conductivity or Seebeck coefficient.", "The values without an axis are for grains of all orientations side by side.", "While one sign of carrier conducts, the coefficient depends on how the relaxation time changes with energy, and not on its length. The second set of values has scattering in proportion to the density of states, which in doped crystals missed measurements by more, nearly always falling short, and sometimes had the wrong sign.", "The highest power factor is sought among the dopings of 10¹⁷ to 10²¹ per cm³ that give the coefficient the carriers' own sign, and leave the Fermi level within 0.5 eV of the gap.", "Doping only moves the Fermi level in the static crystal's bands, which is crude at 10²¹ per cm³. Phonon drag and polarons are left out, and whether the crystal can be so doped or so heated isn't calculated.", "The remaining notes are on the crystal's structure and ground state.", "Ho is calculated as trivalent, with its 4f electrons held in the core, so their moment and levels are left out. Its PAW file is pslibrary's, regenerated with an added f projector that was set by agreement with VASP.", "The gap in r²SCAN is usually too narrow, but the 4f levels that are left out, above all Pr's and Tb's, can really lie inside a wide gap, and make the real one narrower still."], "caution": "Some of these results are doubtful; see the notes after them.", "values": {"net_doping_per_cm3": [1e+18, 1e+19, 1e+20, 1e+21], "seebeck_coefficient_microvolt_per_K": {"300 K": [-673, -475, -280, -107], "600 K": [-745, -547, -349, -154], "900 K": [-772, -573, -375, -174]}, "seebeck_coefficient_with_scattering_by_density_of_states_microvolt_per_K": {"300 K": [-607, -410, -219, -76], "600 K": [-703, -505, -309, -125], "900 K": [-745, -546, -348, -154]}, "seebeck_coefficient_by_axis_microvolt_per_K": {"a": {"300 K": [-663, -465, -271, -98], "600 K": [-739, -541, -343, -151], "900 K": [-772, -573, -375, -177]}, "c": {"300 K": [-677, -479, -285, -111], "600 K": [-748, -550, -352, -155], "900 K": [-772, -573, -375, -173]}}, "conductivity_over_relaxation_time_1e18_per_ohm_m_s": {"300 K": [0.012, 0.12, 1.2, 9.8], "600 K": [0.0091, 0.091, 0.9, 8.0], "900 K": [0.0071, 0.071, 0.71, 6.4]}, "conductivity_over_relaxation_time_by_axis_1e18_per_ohm_m_s": {"a": {"300 K": [0.0058, 0.058, 0.56, 4.4], "600 K": [0.0041, 0.041, 0.41, 3.5], "900 K": [0.0032, 0.032, 0.32, 2.8]}, "c": {"300 K": [0.024, 0.24, 2.4, 21], "600 K": [0.019, 0.19, 1.9, 17], "900 K": [0.015, 0.15, 1.5, 13]}}, "fermi_level_above_the_conduction_band_bottom_eV": {"300 K": [-0.14, -0.08, -0.02, 0.07], "600 K": [-0.34, -0.22, -0.1, 0.04], "900 K": [-0.56, -0.38, -0.2, 0.0]}, "conductivity_mass_in_electron_masses": {"300 K": [2.4, 2.4, 2.4, 2.9], "600 K": [3.1, 3.1, 3.1, 3.5], "900 K": [3.9, 3.9, 4.0, 4.4]}, "seebeck_mass_in_electron_masses": {"300 K": [4.0, 4.0, 4.0, 3.9], "600 K": [3.5, 3.5, 3.5, 3.2], "900 K": [2.9, 2.9, 2.8, 2.5]}, "highest_power_factor_over_relaxation_time_1e10_W_per_m_K2_s": {"300 K": 13, "600 K": 20, "900 K": 20}, "doping_at_that_power_factor_per_cm3": {"300 K": 5e+20, "600 K": 7e+20, "900 K": 8e+20}, "seebeck_coefficient_at_that_power_factor_microvolt_per_K": {"300 K": -158, "600 K": -183, "900 K": -195}, "gap_of_these_bands_eV": 7.53}, "structure": {"cell": {"a": 9.276, "c": 7.208}, "sites": [["Ho", "3a", 0, 0, 0], ["Al", "9d", 0.5556, 0, 0], ["B", "3b", 0, 0, 0.5], ["B", "9e", 0.4433, 0, 0.5], ["O", "9e", 0.5916, 0, 0.5], ["O", "9e", 0.8512, 0, 0.5], ["O", "18f", 0.033, 0.2164, 0.1872]], "relaxed_in": "r²SCAN", "starting_structure": "a measured one from the Crystallography Open Database"}, "ground_state": {"method": "r²SCAN", "program": "our DFT code", "energy_above_hull_meV_per_atom": 0, "magnetic_order_without_4f_moments": "none"}, "notes_on_the_results": {"notes": ["The bands are r²SCAN's, corrected by a fit to HSE06's own levels at 56 k-points. Near the edges the fit misses a point that is left out of it by about 4 meV, on average.", "The bands have a gap of 7.53 eV, against a gap of 6.30 eV in r²SCAN. The 4f electrons of Ho are held in the core. That leaves out their moments, which would scatter the carriers, and their levels, which may lie in the gap and trap them.", "Within 0.3 eV of their bottom, the conduction bands have minima at a point near k = (0, 0, 0.58) (2 valleys). Here k is in the reciprocal axes of the conventional cell. Valleys with a barrier of under 15 meV between them count as one.", "These bands leave out spin–orbit coupling, which our DFT code can't give with the PAW files that we made to hold 4f in the core. It would change the coefficient wherever it splits or moves a band's edge. In VASP's r²SCAN, the bands have a gap of 6.31 eV with it, and a gap of 6.33 eV without."]}, "run_times": {"this_property": ["Our DFT code, r²SCAN single point with band energies, 3 runs (20 atoms, 4×4×4 k-mesh): from 14 s (bands at 8 k-points) to 22 s (bands at 34 k-points) on 4 vCPUs (Intel Xeon), summing to 53 s.", "Our DFT code, r²SCAN single point with band energies (20 atoms, 4×4×4 k-mesh, bands at 91 k-points): 11 s on 16 vCPUs (Intel Xeon).", "Gaussian-process model of a hybrid's correction to the bands, 3 runs: 1 s each on 4 vCPUs (AMD EPYC), summing to 3 s.", "Our DFT code, HSE06 single point with band energies, 2 runs (20 atoms, 28 k-points, light settings): 81 s (bands at 20 k-points) and 2.6 min (bands at 28 k-points) on 16 vCPUs.", "BoltzTraP2, band interpolation and Boltzmann transport (20 atoms, 13 bands, 91 irreducible k-points): 4 s on 4 vCPUs (AMD EPYC).", "BoltzTraP2, band interpolation and search for valleys (20 atoms, 13 bands, 91 irreducible k-points): 2 s on 4 vCPUs (AMD EPYC).", "Together these used 70 vCPU-minutes."]}}